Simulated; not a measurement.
{"formula": "KSrCuBr5", "space_group": "C2/c", "property": "electric field gradients and quadrupole couplings", "method": {"name": "r²SCAN+U+rVV10 (U = 3 eV on Cu)", "program": "dft", "known_error": "In our tests on 74 crystals, none a known magnet or with a U, 83 quadrupole couplings lay typically 10% from the measured ones, but small ones can be far off, and in four salts with nearly degenerate d orbitals Fe's Mössbauer splittings were mostly 1.6 to 3 times too large."}, "notes": ["The gradients are for atoms at rest. Vzz is the tensor's principal value of largest size. A coupling is the size of eQVzz/h, for the isotope's tabulated quadrupole moment Q (Stone, IAEA, INDC(NDS)-0833, 2021). A site's number counts its element's sites in the structure's order.", "The gradients are those of the magnetic state, whose order, uneven filling of the orbitals or slight distortion can give a site a gradient or an asymmetry that the structure's symmetry forbids. Where it makes a site's atoms differ, the largest is given. An NQR line leaves out the hyperfine field of that order, which would split it.", "The remaining notes are on the crystal's structure and ground state.", "In our tests on five chlorides and bromides, the gap in r²SCAN with a U was up to 1.5 eV too narrow.", "r²SCAN+U+rVV10 can choose the wrong magnetic order, or give one to a crystal that really has none."], "caution": "Some of these results are doubtful; see the notes after them.", "structure": {"cell": {"a": 8.942, "b": 13.066, "c": 10.473, "beta": 114.54}, "sites": [["K", "4e", 0, 0.3426, 0.25], ["Sr", "4a", 0, 0, 0], ["Cu", "4e", 0, 0.6737, 0.25], ["Br", "4e", 0, 0.1, 0.25], ["Br", "8f", 0.1002, 0.2148, 0.6209], ["Br", "8f", 0.1435, 0.4439, 0.9353]], "relaxed_in": "r²SCAN+U+rVV10 (U = 3 eV on Cu)", "starting_structure": "a calculated one from the Alexandria database"}, "values": {"sites": {"K": {"Vzz_1e21_V_per_m2": 1.66, "asymmetry": 0.96, "isotope": "39K", "quadrupole_coupling_size_MHz": 2.42, "highest_NQR_line_MHz": 1.39}, "Sr": {"Vzz_1e21_V_per_m2": -4.67, "asymmetry": 0.47, "isotope": "87Sr", "quadrupole_coupling_size_MHz": 34.4, "highest_NQR_line_MHz": 5.63}, "Cu": {"Vzz_1e21_V_per_m2": -15.6, "asymmetry": 0.02, "Vzz_axis": "at 70° to its shortest bond (to Br)", "isotope": "63Cu", "quadrupole_coupling_size_MHz": 83.0, "highest_NQR_line_MHz": 41.5}, "Br1": {"Vzz_1e21_V_per_m2": -3.61, "asymmetry": 0.88, "isotope": "79Br", "quadrupole_coupling_size_MHz": 27.0, "highest_NQR_line_MHz": 15.1}, "Br2": {"Vzz_1e21_V_per_m2": 24.4, "asymmetry": 0.24, "isotope": "79Br", "quadrupole_coupling_size_MHz": 182, "highest_NQR_line_MHz": 91.9}, "Br3": {"Vzz_1e21_V_per_m2": 27.0, "asymmetry": 0.1, "isotope": "79Br", "quadrupole_coupling_size_MHz": 202, "highest_NQR_line_MHz": 101}}}, "ground_state": {"method": "r²SCAN+U+rVV10", "program": "dft", "energy_above_hull_meV_per_atom": 103, "magnetic_order": "antiferromagnetic"}, "notes_on_the_results": {"notes": ["By Löwdin's projections, Cu's d orbitals hold 9.47 electrons, and dxy + dx²−y² − (dxz + dyz)/2 − dz² is −0.49, with z along the axis of Vzz. These counts move charge from anions to cations, so they compare only between sites with like neighbours, and to about 0.03 electron. A positive imbalance makes Vzz more positive, but uneven p orbitals, which aren't counted, often outweigh it.", "Where the asymmetry is near 1, Vzz's sign and axis say little.", "The remaining notes are on the crystal's structure and ground state.", "The electrons with a U may settle in several states, and this is the lowest that a search found in this cell."]}, "run_times": {"this_property": ["r²SCAN+U+rVV10 single point with electric field gradients (16 atoms, 84 k-points, spin-polarised): 1.9 min on 16 vCPUs (Intel Xeon).", "r²SCAN+U+rVV10 single point (16 atoms, 84 k-points, spin-polarised): 43 s on 16 vCPUs (AMD EPYC).", "Together these used 42 vCPU-minutes."]}}